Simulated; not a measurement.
{"formula": "Zn4TeSe3", "space_group": "R3m", "property": "Raman spectrum", "method": {"name": "harmonic modes at Γ, from force constants by displacements in r²SCAN+rVV10, and Born charges and Raman tensors by perturbation theory in r²SCAN, with Placzek's formula for a powder's areas at 532 nm and 300 K, off resonance", "program": "The DFT code, with our own scripts for the modes, their symmetries and their areas", "known_error": "In our tests on 40 insulators, half of 110 measured Raman lines were met within 1.4%, and nine in ten within 7%; the line of largest area was the one that is measured strongest in 8 of 10 crystals (whose spectra we took from memory), and no efficiency was set against a measured one."}, "notes": ["Strongest means of largest area. Widths aren't calculated, and a narrow line may stand taller.", "Only a few kinds of bond are examined in naming a mode's motion, so it may also stretch others.", "The values leave out spin–orbit coupling.", "The remaining notes are on the crystal's structure and ground state.", "Without spin–orbit coupling, a narrow gap in r²SCAN+rVV10 of a compound of Sb, Te, Hg or Tl can be too wide as well as too narrow.", "With spin–orbit coupling a gap in r²SCAN+rVV10 is usually too narrow, so it needn't be nearer the real one than the gap without."], "caution": "Some of these results are doubtful; see the notes after them.", "values": {"lines_allowed_by_symmetry": 14, "strongest_line_cm-1": 239, "strongest_line_percent_of_area": 34, "strongest_line_efficiency_1e-9_per_cm_per_sr": 67, "total_efficiency_1e-9_per_cm_per_sr": 200, "lines": [{"frequency_cm-1": 38, "symmetry": "E", "area_percent_of_strongest": null, "kinetic_energy_and_motion": "Zn 41%, Te 38%, Se 20%"}, {"frequency_cm-1": 43, "symmetry": "E", "area_percent_of_strongest": null, "kinetic_energy_and_motion": "Zn 49%, Se 48%"}, {"frequency_cm-1": 52, "symmetry": "E", "area_percent_of_strongest": 4, "kinetic_energy_and_motion": "Zn 51%, Se 45%"}, {"frequency_cm-1": 104, "symmetry": "A1", "area_percent_of_strongest": 7, "kinetic_energy_and_motion": "Zn 40%, Te 34%, Se 26%"}, {"frequency_cm-1": 111, "symmetry": "A1", "area_percent_of_strongest": 67, "kinetic_energy_and_motion": "Se 50%, Zn 49%"}, {"frequency_cm-1": 165, "symmetry": "A1", "area_percent_of_strongest": 70, "kinetic_energy_and_motion": "Zn 51%, Se 38%"}, {"frequency_cm-1": 192, "symmetry": "A1", "area_percent_of_strongest": 9, "kinetic_energy_and_motion": "Zn 61%, Te 29%; stretches Zn–Te"}, {"frequency_cm-1": 196, "symmetry": "E", "area_percent_of_strongest": 16, "kinetic_energy_and_motion": "Zn 53%, Se 47%; stretches Zn–Se"}, {"frequency_cm-1": 197, "symmetry": "E", "area_percent_of_strongest": 2, "kinetic_energy_and_motion": "Zn 51%, Se 47%; stretches Zn–Se"}, {"frequency_cm-1": 199, "symmetry": "E", "area_percent_of_strongest": 2, "kinetic_energy_and_motion": "Se 52%, Zn 48%; stretches Zn–Se"}, {"frequency_cm-1": 202, "symmetry": "E", "area_percent_of_strongest": 9, "kinetic_energy_and_motion": "Zn 64%, Te 34%; stretches Zn–Te"}, {"frequency_cm-1": 212, "symmetry": "A1", "area_percent_of_strongest": 4, "kinetic_energy_and_motion": "Zn 54%, Se 45%; stretches Zn–Se"}, {"frequency_cm-1": 228, "symmetry": "A1", "area_percent_of_strongest": 4, "kinetic_energy_and_motion": "Zn 50%, Se 47%; stretches Zn–Se"}, {"frequency_cm-1": 239, "symmetry": "A1", "area_percent_of_strongest": 100, "kinetic_energy_and_motion": "Zn 53%, Se 45%; stretches Zn–Se"}], "optical_modes_by_where_symmetry_allows_them": {"Raman and infrared": "7A1 + 7E"}, "mean_electronic_permittivity": 6.83}, "structure": {"cell": {"a": 4.07, "c": 39.843}, "sites": [["Zn", "3a", 0, 0, 0], ["Zn", "3a", 0, 0, 0.2418], ["Zn", "3a", 0, 0, 0.4943], ["Zn", "3a", 0, 0, 0.7469], ["Te", "3a", 0, 0, 0.3077], ["Se", "3a", 0, 0, 0.061], ["Se", "3a", 0, 0, 0.5557], ["Se", "3a", 0, 0, 0.8083]], "relaxed_in": "r²SCAN+rVV10", "starting_structure": "a calculated one from the Alexandria database"}, "ground_state": {"method": "r²SCAN+rVV10", "program": "dft", "energy_above_hull_meV_per_atom": 23, "magnetic_order": "none"}, "notes_on_the_results": {"notes": ["Its lines under 50 cm⁻¹ aren't counted among the strongest, in the shares or in the efficiencies. They lie close to the laser's own line, and their areas go nearly as the inverse square of an unsure frequency. As calculated, and in percent of the strongest line above 50 cm⁻¹, those areas are 22 at 38 and under 1 at 43 cm⁻¹.", "The line at 165 cm⁻¹ is 70% as strong as the strongest, so the calculation's error could make them change places.", "In the vibration at 239 cm⁻¹, with the largest move of an atom taken as 0.1 Å, the first-order changes of length include −0.12 to +0.18 Å for Zn–Se (2.43 to 2.47 Å long, and changing most at 2.43) and −0.05 to −0.01 Å for Zn–Te (2.56 to 2.63 Å long, and changing most at 2.56).", "For the three strongest lines above 50 cm⁻¹, the sites with at least 15% of the kinetic energy are: Zn1 (36%) and Se1 (29%) in the A1 line at 239 cm⁻¹; Zn4 (16%), Se1 (16%) and Zn1 (16%) in the A1 line at 165 cm⁻¹; Se1 (24%) and Se2 (23%) in the A1 line at 111 cm⁻¹. An element's sites are numbered in the structure's order.", "With a least direct gap of only 1.01 eV in r²SCAN+rVV10, the Raman strengths are rough, and in our test a gap of 1.2 eV gave ZnO the wrong strongest line. They grow fast as a gap narrows, so any error in the gap shows in them, and a laser of 2.33 eV that is near the real gap, or above it, gives other strengths, by resonance.", "Polar modes are given at their transverse frequencies, with only the Raman area that is scattered within about 15 cm⁻¹ of those. Their longitudinal and oblique waves scatter at other frequencies, up to 246 cm⁻¹, and are left out of the lines, the total and the shares.", "A separate calculation of its harmonic spectrum, by frozen waves, found no imaginary mode at its own wavevectors."]}, "run_times": {"this_property": ["r²SCAN+rVV10 finite-difference Γ-point phonons with their ground state (8 atoms, 128 k-points): 60 s on 16 vCPUs (Intel Xeon).", "r²SCAN DFPT permittivity and Born charges with their ground state (8 atoms, 128 k-points, 432-point k-mesh for the density and further k-points of its own for the field's response): 2.4 min on 4 vCPUs (AMD EPYC).", "r²SCAN DFPT Raman tensors and χ⁽²⁾ with their ground state (8 atoms, 64 k-points, 1,024-point k-mesh for the density and further k-points of its own for the field's response): 11 min on 16 vCPUs (AMD EPYC).", "Together these used 3.2 vCPU-hours."]}}